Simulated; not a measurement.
{"formula": "SrNb2O6", "space_group": "P2_1/c", "property": "point defect", "of": {"defect": "interstitial Nb"}, "method": {"name": "DD-RSH-CAM supercell at one k-point, with the atoms held where r²SCAN left them after a search in PBEsol, and corrected for its size", "program": "VASP 6.6.1, with our DFT code for the band gap and the permittivities, and pydefect 0.10.1 for the correction", "known_error": "This sort of defect wasn't checked systematically, but donors' levels deeper than 0.1 eV were 0.4 eV from measured ones on average, and anion vacancies' 0.2 eV."}, "notes": ["Charges from +5 to +1 were calculated, in a supercell of 72 atoms whose images lie 9.5 Å apart. There, at one mean-value k-point, away from Γ, VASP relaxed 13 defect structures with PBEsol, and then, with r²SCAN, the best at each charge that the defect held. A relaxation stops, often at its first step in the second functional, once it is predicted to gain under 4 meV more in the first or 8 meV in the second, and that gain is counted. One that runs out of steps may have up to 50 meV left. The size correction (after Kumagai and Oba) uses a static permittivity of 16 to 51 by axis.", "Each charge's spin was chosen in PBEsol, at a k-point that splits degenerate levels, so a higher one may be the true one. Only its likeliest places were calculated, so a lower one may have been missed. Only the nearest neighbours are listed, so longer bonds may be left out.", "The remaining notes are on the crystal's structure and ground state.", "In a wide-gap oxide of Ti, V, Nb, Ta, Mo or W, the gap in r²SCAN is typically 0 to 15% below the measured edge of absorption, by our tests."], "caution": "Some of these results are doubtful; see the notes after them.", "values": {"host_band_gap_eV": 5.62, "stable_charges": [5, 3, 2, 1, 0], "further_charges_may_be_stable": true, "transition_levels": [{"charges": "+5/+3", "above_valence_band_eV": 3.96, "below_conduction_band_eV": 1.66}, {"charges": "+3/+2", "above_valence_band_eV": 4.3, "below_conduction_band_eV": 1.32}, {"charges": "+2/+1", "above_valence_band_eV": 4.51, "below_conduction_band_eV": 1.1}, {"charges": "+1/0", "above_valence_band_eV": null, "below_conduction_band_eV": null}]}, "structure": {"cell": {"a": 7.717, "b": 5.601, "c": 11.046, "beta": 90.32}, "sites": [["Sr", "4e", 0.2499, 0.0352, 0.0391], ["Nb", "4e", 0.0122, 0.5258, 0.144], ["Nb", "4e", 0.4765, 0.0336, 0.3573], ["O", "4e", 0.0336, 0.7187, 0.9743], ["O", "4e", 0.0483, 0.6373, 0.712], ["O", "4e", 0.2486, 0.1408, 0.3711], ["O", "4e", 0.2508, 0.0328, 0.6462], ["O", "4e", 0.4491, 0.6421, 0.7129], ["O", "4e", 0.4668, 0.7195, 0.9743]], "relaxed_in": "r²SCAN", "starting_structure": "a measured one from the Crystallography Open Database"}, "ground_state": {"method": "r²SCAN", "program": "our DFT code", "energy_above_hull_meV_per_atom": 0, "magnetic_order": "none"}, "notes_on_the_results": {"notes": ["VASP then ran DD-RSH-CAM on five of the defect's structures and on the perfect cell, with the atoms held. Those are the states that were stable in r²SCAN or might become so, and the hybrid hasn't tested any other charge. The valence-band top is the perfect cell's highest level, moved by r²SCAN's step from its k-point to the true top, and the gap of 5.6 eV is DD-RSH-CAM's by our DFT code. DD-RSH-CAM's share of exact exchange falls from 100% at short range to 21% at long range, which is the inverse of the crystal's electronic permittivity, and is half way between at 0.3 Å. Where a band edge is made of d levels whose shell isn't full, DD-RSH-CAM's gap can be far too wide: by 1 to 3 eV in the monoxides from MnO to NiO (Liu et al., 2020, J. Phys.: Condens. Matter 32, 015502). In our tests it is 0.7 eV too wide in TiO₂, whose shell is empty, and in LiCoO₂, whose cobalt has no moment, it is 6.5 eV where HSE06 gives 4.2.", "As the Fermi level rises through the gap, the defect's charge goes from +5 to +3, then +2, then +1, then 0. (+5/+3) lies 3.96 eV above the valence-band top and 1.66 eV below the conduction-band bottom. It takes more than one electron at once, but there the charge +4 lies 0.10 eV higher, so near that a negative U isn't shown. (+3/+2) lies 4.30 eV above the valence-band top and 1.32 eV below the conduction-band bottom. (+2/+1) lies 4.51 eV above the valence-band top and 1.10 eV below the conduction-band bottom. (+1/0) isn't settled: at a charge of 0, its electron might trap itself in so polar a crystal, and no distortion that would trap it was calculated. It isn't known whether the defect can turn negative.", "Counting from the valence-band top, the study from r²SCAN's energies, in HSE06's gap of 4.5 eV, has (+5/+3) at 3.37 eV; (+3/+2) at 3.50 eV; (+2/+1) at 3.69 eV; (+1/0) not settled. That puts (+5/+3) 1.16 eV, (+3/+2) 1.03 eV and (+2/+1) 0.84 eV below HSE06's conduction-band bottom.", "At a charge of +3, it has 6 O at 2.05 to 2.17 Å. At a charge of +2, with one unpaired electron and 66% of the atoms' spin on one Nb, it has 6 O at 2.09 to 2.19 Å. At a charge of +1, it has 6 O at 2.07 to 2.24 Å. At a charge of +5, it has 6 O at 2.01 to 2.20 Å.", "At a charge of +4, DD-RSH-CAM leaves a force of 0.8 eV/Å, net of any in the perfect cell, on an atom of a localised state that misses being stable by 0.10 eV, so that state might gain up to some tenths of an eV by relaxing.", "Where Nb has a partly filled d or f shell, its levels are less sure, since its structures and spins are r²SCAN's, and a hybrid too can misplace such a shell. At a charge of +5 the correction for the cell's size is 1.9 eV. It takes the charge as a point, and hasn't been tested here at so high a charge, so what rests on that state is less sure than usual.", "The charge +2 is stable by only 0.10 eV, which is within this method's error, so it may not be stable at all."]}, "run_times": {"this_property": ["Our DFT code, r²SCAN DFPT permittivity and Born charges with their ground state (36 atoms, 24 k-points, further k-points of its own for the field's response): 39 s on 16 vCPUs (AMD EPYC).", "Our DFT code, RPA@r²SCAN dielectric matrix at one q-point with its ground state (36 atoms, 2 k-points, 1,992 empty bands, 150 eV screening cutoff): 88 s on 16 vCPUs (AMD EPYC).", "Our DFT code, DD-RSH-CAM single point (36 atoms, 18 k-points): 3.2 min on 16 vCPUs (AMD EPYC).", "Our DFT code, r²SCAN single point, 2 runs (36 atoms): 22 s (24 k-points) and 54 s (90 k-points) on 4 vCPUs (Intel Xeon 6975P-C).", "Our DFT code, HSE06 single point (36 atoms, 18 k-points): 1.7 min on 16 vCPUs (AMD EPYC 9R45).", "Our DFT code, r²SCAN single point with band energies (36 atoms, 48 k-points, bands at 4 k-points): 35 s on 4 vCPUs (Intel Xeon 6975P-C).", "Our DFT code, r²SCAN DFPT Γ-point phonons, permittivity and Born charges with their ground state (36 atoms, 24 k-points, further k-points of its own for the field's response): 7 s on one H100 GPU.", "pydefect, finite-size charge corrections, 23 runs: 2 to 3 s each on 4 vCPUs (AMD EPYC), summing to 54 s.", "Its runs, timed or not, include those on the perfect crystal, and the semilocal search for the defect's structures."]}}